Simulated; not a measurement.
{"formula": "Y3Au4Al4", "space_group": "Immm", "property": "Bader charges", "method": {"name": "r²SCAN, with Bader's analysis of the density", "program": "our DFT code", "known_error": "In our tests on over 100 crystals, our DFT code's and VASP's mean charges of an element differed by 0.01 e in the median, and by about 0.3 e at most, in perchlorates, where our DFT code's match a calculation with all the electrons."}, "notes": ["Sites are numbered by element in the order of the structure's list, and are given only where an element's atoms differ by 0.05 e or more.", "A Bader charge is not an oxidation state: in a salt it's usually smaller, and in an alloy it also counts how the atoms share the space.", "Our own script averages the atoms' charges, and gives any maximum of the density on a bond between two like atoms of a non-metal or metalloid to those atoms.", "Electrons between the atoms, as in an electride, count as an atom's unless the density has a maximum there.", "The values leave out spin–orbit coupling."], "values": {"mean_charges_e": {"Y": 1.72, "Au": -2.21, "Al": 0.92}, "charges_of_unlike_sites_e": {"Au1": -1.73, "Au2": -2.69, "Al1": 0.37, "Al2": 1.47}, "mean_basin_volumes_Å3": {"Y": 16.0, "Au": 30.8, "Al": 13.7}}, "structure": {"cell": {"a": 3.748, "b": 4.513, "c": 26.704}, "sites": [["Y", "2a", 0, 0, 0], ["Y", "4j", 0.5, 0, 0.3558], ["Au", "4i", 0, 0, 0.262], ["Au", "4j", 0.5, 0, 0.0954], ["Al", "4i", 0, 0, 0.4511], ["Al", "4j", 0.5, 0, 0.1912]], "relaxed_in": "r²SCAN", "starting_structure": "a calculated one from the Alexandria database"}, "ground_state": {"method": "r²SCAN", "program": "our DFT code", "energy_above_hull_meV_per_atom": 87, "magnetic_order": "none"}, "notes_on_the_results": {"notes": ["The remaining notes are on the crystal's structure and ground state.", "Another structure of this formula, one built by analogy with a form of Ho₃Au₄Al₄, in space group Immm too but with its atoms arranged differently, lies 85 meV per atom below the crystal."]}, "run_times": {"this_property": ["Our DFT code, r²SCAN single point with Bader charges (11 atoms, 392 k-points): 45 s on 4 vCPUs (Intel Xeon)."]}}